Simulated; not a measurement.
{"formula": "LaEr3S6", "space_group": "P2_1/m", "property": "relaxed structure and formation energy", "method": {"name": "r²SCAN", "program": "our DFT code", "known_error": "On compounds of trivalent lanthanides with 4f in the core in our tests, it missed measured volumes by 1.5% and five formation enthalpies by 0.1 eV per atom on average. Its competing phases and elements may have used any of our builds. Put on one zero, their energies agreed within 0.13 meV per atom in nine of ten, but about one magnetic run in fifty ended in another state."}, "notes": ["A learned potential took the relaxation's first steps, and DFT finished it. No distortion of lower symmetry was looked for, except any that an order of spins or orbitals brings, so the crystal may be unstable against one.", "The hull is built from a list of measured and predicted phases of these elements, in the same method. Most of those were relaxed by a learned potential and then loosely by DFT, which in a few left the potential's cell as it was.", "A label such as Er1 counts that element's sites, in the structure's order.", "The formation energy is relative to double hcp La, hcp Er (taken without spin, though weak 5d moments would lower that metal by about 20 meV per atom in r²SCAN with 4f frozen) and orthorhombic S₈.", "Our list of phases has no other structure of this formula, so none was compared.", "Er is calculated as trivalent, with its 4f electrons held in the core, so their moment and levels are left out. Its PAW file is pslibrary's, regenerated with an added f projector that was set by agreement with VASP.", "Holding 4f in the core leaves false steps in formation energy from one lanthanide to the next. The energy above the hull mostly cancels these steps. A frozen 4f shell overstates the lanthanides' contraction. In our r²SCAN tests against measured cells, insulators' volumes were typically 2% too large with Pr or Nd and 1 to 2% too small with Dy to Tm, against 0.5% too large with Y, La or Lu.", "The gap in r²SCAN is typically 20 to 30% too narrow, by our tests."], "structure": {"cell": {"a": 11.032, "b": 3.982, "c": 11.298, "beta": 108.88}, "sites": [["La", "2e", 0.0515, 0.25, 0.196], ["Er", "2e", 0.1613, 0.25, 0.5883], ["Er", "2e", 0.4457, 0.25, 0.3336], ["Er", "2e", 0.6786, 0.25, 0.001], ["S", "2e", 0.1219, 0.25, 0.9634], ["S", "2e", 0.3925, 0.25, 0.556], ["S", "2e", 0.4781, 0.25, 0.1111], ["S", "2e", 0.7287, 0.25, 0.7697], ["S", "2e", 0.8011, 0.25, 0.2514], ["S", "2e", 0.9179, 0.25, 0.5909]], "relaxed_in": "r²SCAN", "before_relaxation": {"source": "a calculated one from the Materials Project", "space_group": "P2_1/m", "cell": {"a": 11.035, "b": 3.98, "c": 11.285, "beta": 108.85}, "sites": [["La", "2e", 0.0508, 0.25, 0.1956], ["Er", "2e", 0.1616, 0.25, 0.5885], ["Er", "2e", 0.4447, 0.25, 0.3336], ["Er", "2e", 0.6781, 0.25, 0.001], ["S", "2e", 0.1221, 0.25, 0.9634], ["S", "2e", 0.3931, 0.25, 0.5569], ["S", "2e", 0.4777, 0.25, 0.1112], ["S", "2e", 0.7293, 0.25, 0.7699], ["S", "2e", 0.8009, 0.25, 0.2512], ["S", "2e", 0.9183, 0.25, 0.5909]]}}, "values": {"formation_energy_eV_per_atom": -2.455, "energy_above_hull_meV_per_atom": 0, "band_gap_eV": 1.36, "gap_is_direct": true, "least_direct_gap_eV": 1.36, "density_g_per_cm3": 5.89, "volume_Å3_per_atom": 23.48, "magnetic_order_without_4f_moments": "none", "dimensions_of_bonding": 3, "is_polar": false, "nearest_neighbours_Å": {"Er–S": 2.63, "La–S": 2.94}, "neighbours": {"La": "8 S at 2.94 to 3.06 Å", "Er1 and Er2": "6 S at 2.63 to 2.77 Å [ErS₆ octahedron, angles 83 to 100°]", "Er3": "7 S at 2.67 to 2.90 Å", "S1": "2 Er at 2.90 Å and 3 La (2 at 2.94 and 1 at 2.97 Å)", "S2 and S3": "4 Er at 2.65 to 2.87 Å", "S4": "3 Er (2 at 2.75 and 1 at 2.84 Å) and 2 La at 3.06 Å", "S5": "3 Er (2 at 2.63 and 1 at 2.71 Å) and 1 La at 3.02 Å", "S6": "3 Er (1 at 2.70 and 2 at 2.77 Å) and 2 La at 3.06 Å"}, "shortest_distances_of_other_pairs_Å": {"La–La": 3.98, "Er–Er": 3.98, "La–Er": 3.99}, "lowest_mixture_of_other_formulas": [{"formula": "Er2S3", "space_group": "Ia-3", "share_of_atoms": 0.5, "formation_energy_eV_per_atom": -2.407, "structure_is_by_analogy": true}, {"formula": "LaErS3", "space_group": "Pnma", "share_of_atoms": 0.5, "formation_energy_eV_per_atom": -2.483, "structure_is_from": "the Materials Project"}], "energy_above_that_mixture_meV_per_atom": -11}, "notes_on_the_results": {"notes": ["Through its 8 S, La shares faces with 2 La and 1 Er, edges with 2 La and 6 Er, and corners with 6 Er. Through its 6 S, Er1 shares edges with 3 La and 4 Er, and corners with 2 La and 5 Er (Er–S–Er 117 to 129°). Through its 6 S, Er2 shares edges with 1 La and 6 Er, and corners with 2 La and 4 Er (Er–S–Er 117 to 140°). Through its 7 S, Er3 shares a face with 1 La, edges with 2 La and 6 Er, and corners with 2 La and 3 Er.", "The Er₂S₃ in the mixture lies 11 meV per atom below a measured form, which is in space group P2_1/m (COD 1526828).", "The relaxed crystal is itself among the listed phases, one from the Materials Project, and the Materials Project or the COD lists a sample in its space group.", "No moments survive from a start with parallel spins.", "The band gap is direct, at Γ."]}, "run_times": {"relaxation_and_ground_state": ["The learned potential PET-OMat, first guess at the structure, which DFT may not use (20 atoms): 7 s on 4 vCPUs (Intel Xeon).", "Our DFT code, r²SCAN single point (20 atoms, 24 k-points, spin-polarised): 32 s on 4 vCPUs (AMD EPYC).", "Our DFT code, r²SCAN single point (20 atoms, 90 k-points): 11 s on 16 vCPUs (AMD EPYC).", "Our DFT code, r²SCAN relaxation (20 atoms, 24 k-points, 6 steps): 12 s on 16 vCPUs (AMD EPYC).", "Our DFT code, r²SCAN single point with band energies (20 atoms, 20 k-points, bands at 57 k-points): 13 s on 16 vCPUs (AMD EPYC).", "Our DFT code, r²SCAN single point with band energies (20 atoms, 20 k-points, bands at 5 k-points): 20 s on 4 vCPUs (AMD EPYC).", "Together these used 14 vCPU-minutes."]}}